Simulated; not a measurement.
{"property": "capture of carriers at a defect's level", "host": "zinc-blende GaAs", "formula": "GaAs", "space_group": "F-43m", "defect": "Ru on a site of Ga", "symbol": "Ru_Ga", "level": "(+1/0)", "series": ["Capture at the levels of Ru_Ga in zinc-blende GaAs", "Capture at the (+1/0) level of Ru_Ga in zinc-blende GaAs, alone and with a neighbouring defect", "Capture at the (+1/0) level of defects on a site of Ga in zinc-blende GaAs", "Capture at the (+1/0) level of Ru on a cation's site, in several hosts"], "method": "Every value is calculated by DFT, and not measured, in our plane-wave PAW DFT code. Each is under its method's name: the screened hybrid HSE06; DD-r²SCAN, which is r²SCAN with a share of 1/ε∞ = 0.086 of unscreened exact exchange; the middle-range hybrid HISS; or plain r²SCAN, whose gap is too narrow. The cell has 216 sites, on r²SCAN's lattice, with one mean-value k-point and smooth cutoffs centred on 360 eV (HSE06 and HISS) and 450 eV (DD-r²SCAN and r²SCAN). The defect's runs and the band edges take large frozen cores for As. Each charge's start came from a search of many sites, shapes and spins in r²SCAN and HSE06. HSE06 relaxed those starts. To find two states that a downhill path joins, one charge's structure is then given the other charge and relaxed. Each method relaxed both states at those spins, and followed each along the line through the minima, with closed shells kept unpolarised. Lower electronic states were searched for at both minima's structures, and not at the other points. The points take a looser SCF tolerance than the default, which moved a test's energy by under 0.2 meV. Where the carrier leaves its orbital on the defect, the difference of the two curves is extended as a straight line. Levels have Kumagai and Oba's correction (Phys. Rev. B 89, 195205), and count from that method's own band edges. The ions beyond the cell are added, as a second vibration that a point charge displaces, to the relaxation energies, Huang–Rhys factors, light, barriers and cross-sections. Cross-sections follow Alkauskas, Yan and Van de Walle (Phys. Rev. B 90, 075202), on each method's anharmonic curves. All take HSE06's electron–phonon coupling with the bands within 26 meV of the edge, uncorrected for the cell's charge, and a point charge's Sommerfeld factor at HSE06's harmonic mean mass. That analysis is by our own code. There is no spin–orbit coupling, dispersion term, vibrational entropy or narrowing of the gap by vibrations.", "lab_check": {"result": "This kind missed most of the marks that were set before it was compared with measurements. Only its levels passed. The figures are HSE06's, mostly for Si, Ge and GaN, and no gate oxide or silicon nitride was checked.", "levels": "Passed in HSE06 and DD-r²SCAN, and missed in the other two. 55 of 57 were found, and missed by 0.13 eV on average (10% of the gap), and by up to 0.67. DD-r²SCAN's missed by 0.13, HISS's by 0.18 and r²SCAN's by 0.28. Differences within a host missed by 0.14 eV, which is 90% of their mean size, though those over 0.2 eV had the right sign in 93% of pairs. The only three in oxides (Ga₂O₃ and ZnO) were all about 0.4 eV too shallow (34 to 71% of their depth). HSE06's gaps of GaN and AlN are 8% too narrow, and the other hybrids' 5 to 16% too wide. Oxides' gaps may be further off.", "relaxation_energies": "Missed. 20 were too large by 0.17 eV on average (53% of the measured mean), as an offset and not a factor, and the other hybrids' were larger still. In GaN about 0.07 eV of that comes from how the measured ones are defined. Changes within a host were good to 28%, and those over 0.1 eV had the right sign in 96% of pairs. Ten phonon energies were 37% too low, largely as they leave out the ions beyond the cell.", "light": "Missed. All 16 energies were too low, by 0.45 eV on average (17%; DD-r²SCAN's missed by 12% and HISS's by 11%) and by up to 1.3 in ZnO, though changes over 0.2 eV within a host all had the right sign. Ten widths in GaN were within 11% on average, but their order was unreliable.", "cross_sections": "Missed badly. 30 of 44 got a value. The 16 that release under three times their relaxation energy were off by a median factor of 10, and by up to 10⁵. The other 14 were off by a median factor of about 6,000, and by up to 10¹⁰ or more, nearly all too low, as were all 7 at attractive centres.", "barriers": "Missed. The cross-sections' own had a value for only 11, which missed by 0.02 eV on average, or as much as their size. Of the 16 classical barriers on the curves, 8 were under 0.1 eV, and the rest were 0.12 to 2.3 eV. So a high barrier or a small cross-section here doesn't show that the real capture is slow."}, "known_error": "A random sample, of 69 levels of 25 defects, was repeated in HSE06 in a cell about twice as large, at one k-point. In gaps over 2 eV the levels moved by 0.3% of the gap on average, the relaxation energies by 1.5% of their mean and the barriers by 5% of theirs. In narrower gaps those were 1.3%, 7% and 27%, the last mostly in a few cases. Cross-sections typically moved under twofold, but at worst by over 10⁵ (in Ge). By the later, fuller set of those repeats, about one in nine distances between the minima, and one in seven Huang–Rhys factors, moved by 10% or more. Searching 26 crossings in all coordinates changed their barriers by about 20% of their mean, and lowered 5 by over 0.1 eV. In a small cell, VASP's HSE06 repeated 172 sums of the two relaxation energies to 0.3% of their mean in the wider gaps, and to 0.5% in the narrower. In one more it ended in another electronic state, and was 55% higher. A barrier that rests on an extended curve is rough. Searching 47 defects again, with three times the random moves, found a state that was over 0.1 eV lower at 5 of their 154 stable charges (3%), all in oxides.", "definitions": "Q is the mass-weighted distance along the straight line from the higher charge's minimum (x = 0) to the lower's (x = 1). A charge's relaxation energy is its energy at the other's structure above its own minimum. Its phonon energy is from the cell's curvature along Q about that minimum, and its Huang–Rhys factor counts the phonons in its relaxation. A barrier on the curves is the least classical energy at which the two states meet, with the carrier at its band's edge. Tunnelling or a crossing off the line can make a real activation energy far lower, and a repulsive centre's field adds to it. Marcus's is (released − λ)²/4λ, for the mean relaxation energy λ, where the two are within twofold. A capture is inverted if it releases more than the final charge's relaxation energy. Light's energies are vertical ones, between the level and that band's edge. They're given where they lie in the gap and both charges keep the carrier on the defect, and don't show that it glows. A width is at half height, for a Gaussian. It takes one vibration along the line for all those in the cell, and so is narrower than they would give wherever soft and stiff ones both take part. A cross-section is for direct capture by many phonons alone, into one final structure, and is the coefficient over √(3kT/m), with the density-of-states mass. It leaves out capture through excited or hydrogen-like states, other vibrations, Auger capture and light, so a real one can be far larger. The carrier is taken to be in its band, though many oxides trap holes by themselves. A host's atom between the sites, with an empty site beside it, has sometimes just swung aside by about 1 Å, with its bonds whole. A small v is a vacancy.", "notes_with_values_in_HSE06_unless_they_name_another_method": ["Some of these results are doubtful; see the notes after them."], "band_gap_eV": {"HSE06": 1.35, "DD-r²SCAN": 1.35, "HISS": 1.72, "r²SCAN": 0.96}, "level_above_valence_band_eV": {"HSE06": 0.6, "DD-r²SCAN": 0.63, "HISS": 0.61, "r²SCAN": 0.5}, "distance_between_the_minima_u½Å": {"HSE06": 2.64, "DD-r²SCAN": 2.45, "HISS": 2.6, "r²SCAN": 2.37}, "longest_move_of_an_atom_Å": {"HSE06": 0.13, "DD-r²SCAN": 0.12, "HISS": 0.14, "r²SCAN": 0.12}, "part_of_each_relaxation_energy_from_ions_beyond_the_cell_eV": 0.01, "states": [{"charge": 1, "net_spin_μB": 0, "structure_in_HSE06": "One Ru lies on a 4-fold site of Ga, with 4 As at 2.37 Å.", "relaxation_energy_eV": {"HSE06": 0.17, "DD-r²SCAN": 0.15, "HISS": 0.19, "r²SCAN": 0.14}, "phonon_energy_meV": {"HSE06": 13, "DD-r²SCAN": 14, "HISS": 15, "r²SCAN": 13}, "Huang_Rhys_factor": {"HSE06": 12.0, "DD-r²SCAN": 10.0, "HISS": 12.0, "r²SCAN": 9.4}}, {"charge": 0, "net_spin_μB": 1, "structure_in_HSE06": "One Ru lies on a 4-fold site of Ga, with 4 As at 2.37 to 2.41 Å.", "relaxation_energy_eV": {"HSE06": 0.17, "DD-r²SCAN": 0.16, "HISS": 0.2, "r²SCAN": 0.14}, "phonon_energy_meV": {"HSE06": 14, "DD-r²SCAN": 14, "HISS": 15, "r²SCAN": 14}, "Huang_Rhys_factor": {"HSE06": 12.0, "DD-r²SCAN": 11.0, "HISS": 13.0, "r²SCAN": 9.5}}], "electron_capture": {"reaction": "Ru_Ga(+1) + e⁻ → Ru_Ga(0)", "centre": "attractive", "energy_released_eV": {"HSE06": 0.75, "DD-r²SCAN": 0.72, "HISS": 1.1, "r²SCAN": 0.46}, "barrier_rests_on_an_extended_curve_in": "HSE06, DD-r²SCAN, HISS and r²SCAN", "barrier_on_the_curves_eV": {"HSE06": 0.47, "DD-r²SCAN": 0.48, "HISS": 0.99, "r²SCAN": 0.18}, "Marcus's_barrier_eV": {"HSE06": 0.49, "DD-r²SCAN": 0.5, "HISS": 1.06, "r²SCAN": 0.19}, "emitted_light_eV": {"HSE06": 0.57, "DD-r²SCAN": 0.56, "HISS": 0.91, "r²SCAN": 0.32}, "its_width_at_0_K_eV": {"HSE06": 0.12, "DD-r²SCAN": 0.12, "HISS": 0.14, "r²SCAN": 0.11}, "absorbed_light_that_frees_the_carrier_eV": {"HSE06": 0.91, "DD-r²SCAN": 0.87, "HISS": 1.29, "r²SCAN": 0.6}, "doubts_on_the_cross_section": "In HSE06 the capture releases over three times its relaxation energy, where one vibration gives far too little, and other routes usually take over. An attractive centre often captures much faster through its hydrogen-like states.", "direct_multiphonon_cross_section_at_300_K_cm²": {"HSE06": 1.9e-21, "DD-r²SCAN": 1.5e-21, "HISS": "under 1e-24", "r²SCAN": 1e-17}, "in_HSE06": {"coupling_eV_per_u½Å": 0.0038, "coupling_taken_at": "Ru_Ga(0)", "Sommerfeld_factor_at_300_K": 3.2, "coefficient_at_300_K_cm³_per_s": 8.9e-14, "cross_section_cm²": {"150 K": 1.8e-24, "450 K": 7.6e-20}, "its_activation_energy_near_300_K_eV": 0.26}}, "hole_capture": {"reaction": "Ru_Ga(0) + h⁺ → Ru_Ga(+1)", "centre": "neutral", "energy_released_eV": {"HSE06": 0.6, "DD-r²SCAN": 0.63, "HISS": 0.61, "r²SCAN": 0.5}, "barrier_on_the_curves_eV": {"HSE06": 0.38, "DD-r²SCAN": 0.48, "HISS": 0.29, "r²SCAN": 0.3}, "Marcus's_barrier_eV": {"HSE06": 0.28, "DD-r²SCAN": 0.36, "HISS": 0.23, "r²SCAN": 0.23}, "emitted_light_eV": {"HSE06": 0.44, "DD-r²SCAN": 0.48, "HISS": 0.42, "r²SCAN": 0.36}, "its_width_at_0_K_eV": {"HSE06": 0.12, "DD-r²SCAN": 0.11, "HISS": 0.13, "r²SCAN": 0.11}, "absorbed_light_that_frees_the_carrier_eV": {"HSE06": 0.78, "DD-r²SCAN": 0.79, "HISS": 0.81, "r²SCAN": 0.64}, "doubts_on_the_cross_section": "In HSE06 the capture releases over three times its relaxation energy, where one vibration gives far too little, and other routes usually take over.", "direct_multiphonon_cross_section_at_300_K_cm²": {"HSE06": 6e-19, "DD-r²SCAN": 5.2e-20, "HISS": 4.8e-18, "r²SCAN": 5.5e-18}, "its_range_among_the_hybrids_in_decades": 2.0, "in_HSE06": {"coupling_eV_per_u½Å": 0.012, "coupling_taken_at": "Ru_Ga(+1)", "Sommerfeld_factor_at_300_K": 1.0, "coefficient_at_300_K_cm³_per_s": 9.2e-12, "cross_section_cm²": {"150 K": 5e-21, "450 K": 9.1e-18}, "its_activation_energy_near_300_K_eV": 0.18}}, "agreement_between_methods": {"the_level_lies": {"in the gap's lower half": "HSE06, DD-r²SCAN and HISS", "in the gap's upper half": "r²SCAN"}, "the_lower_barrier_on_the_curves_is": {"the hole's": "HSE06 and HISS", "neither, within 0.05 eV or both too high": "DD-r²SCAN", "the electron's": "r²SCAN"}, "the_electron's_capture_is": {"inverted": "HSE06, DD-r²SCAN, HISS and r²SCAN"}, "the_hole's_capture_is": {"inverted": "HSE06, DD-r²SCAN, HISS and r²SCAN"}, "range_of_λ_among_the_hybrids_as_percent_of_its_mean": 22}, "atoms_in_HSE06": {"orbital_that_takes_the_carrier": "By Löwdin's projections at x = 0.5 and one k-point, which can make like atoms differ, it has 38% on Ru1 (mostly d) and 21% on As1 (mostly p), and 6% on the half of the atoms that is furthest from the defect.", "bonds_and_near_distances_that_change_most_Å_from_+1_to_0": ["Ga4–As1 2.501 → 2.451", "Ga3–As1 2.501 → 2.452", "As1–Ru1 2.367 → 2.415", "As1–Ga5 2.501 → 2.453", "Ga2–As4 2.499 → 2.457", "Ga1–As2 2.499 → 2.457"], "columns": "atom | place at x = 0, in Å from the defect's middle | move to x = 1, in Å | moments at x = 0 and 1, in μB | Bader charges likewise", "nearest_atoms": ["Ru1 | 0.00 0.00 0.00 | -0.05 0.05 -0.05 | 0.00 0.58 | 0.06 0.08", "As1 | -1.37 1.37 -1.37 | -0.08 0.08 -0.08 | 0.00 0.10 | -0.56 -0.71", "As2 | -1.38 -1.36 1.36 | 0.07 -0.01 0.01 | 0.00 0.02 | -0.56 -0.57", "As3 | 1.36 1.38 1.36 | 0.01 -0.07 0.01 | 0.00 0.02 | -0.56 -0.57", "As4 | 1.36 -1.36 -1.38 | 0.01 -0.01 0.07 | 0.00 0.02 | -0.56 -0.57", "Ga1 | 0.01 -2.82 2.82 | 0.00 -0.01 0.01 | 0.00 0.03 | 0.80 0.80", "Ga2 | 2.82 -2.82 0.01 | 0.01 -0.01 0.00 | 0.00 0.03 | 0.80 0.80", "Ga3 | 0.02 2.84 -2.84 | -0.05 0.02 -0.02 | 0.00 0.01 | 0.80 0.81", "Ga4 | -2.84 2.84 0.02 | -0.02 0.02 -0.05 | 0.00 0.01 | 0.80 0.81", "Ga5 | -2.84 -0.02 -2.84 | -0.02 0.05 -0.02 | 0.00 0.01 | 0.80 0.81"]}, "curves_in_HSE06": {"columns": "x | Q in u½Å | the cell's energy in eV above its own minimum, of Ru_Ga(+1) | of Ru_Ga(0). Brackets mark a point that the curve leaves out, as one charge's electrons are changing their state there or before it, and a dash one that wasn't obtained.", "points": ["-4.17 | -11.02 | 2.589 | –", "-3.05 | -8.05 | 1.395 | –", "-1.99 | -5.26 | 0.599 | –", "-0.96 | -2.55 | 0.140 | (0.410)", "0.00 | 0.00 | 0.000 | 0.158", "0.25 | 0.66 | 0.009 | 0.090", "0.50 | 1.32 | 0.038 | 0.040", "0.75 | 1.98 | 0.085 | 0.010", "1.00 | 2.64 | 0.150 | 0.000", "1.93 | 5.11 | 0.559 | 0.144", "2.90 | 7.66 | 1.254 | 0.605", "3.88 | 10.25 | 2.240 | 1.402", "4.91 | 12.96 | 3.588 | 2.598"]}, "host_crystal": {"primitive_cell_Å": ["2.8340 -2.8341 0.0000", "-2.8340 0.0000 -2.8340", "2.8340 2.8341 0.0000"], "supercell_matrix": [[3, 6, 3], [3, 0, 3], [3, 0, -3]], "nearest_image_Å": 17, "means_over_directions_in_r²SCAN": {"optical_permittivity": 11.67, "static_permittivity": 13.6, "mean_longitudinal_optical_phonon_meV": 36}, "masses_of_one_band_and_valley_in_HSE06": {"electron": {"density_of_states": 0.061, "harmonic_mean": 0.061}, "hole": {"density_of_states": 0.58, "harmonic_mean": 0.13}}}, "notes_on_the_results": {"notes_with_values_in_HSE06_unless_they_name_another_method": ["In this host bonds that should be equal can come out slightly unequal. "]}, "run_times": ["HSE06 relaxation and search for lower electronic states in our DFT code, 3 runs (216 atoms): 37 to 61 s each on one H100.", "HSE06 in our DFT code: both charges' relaxations, the points of both curves, and the searches for lower electronic states (216 atoms): 407 s on one H100.", "HSE06 relaxation of the perfect supercell, and band edges in the primitive cell, in our DFT code (216 atoms): 17 s on one H200.", "HSE06 electron–phonon couplings with the band edges in our DFT code (216 atoms): 264 s on one H100.", "DD-r²SCAN in our DFT code: both charges' relaxations, the points of both curves, and the searches for lower electronic states (216 atoms): 512 s on one H100.", "DD-r²SCAN relaxation of the perfect supercell, and band edges in the primitive cell, in our DFT code (216 atoms): 23 s on one H100.", "HISS in our DFT code: both charges' relaxations, the points of both curves, and the searches for lower electronic states (216 atoms): 496 s on one H100.", "HISS relaxation of the perfect supercell, and band edges in the primitive cell, in our DFT code (216 atoms): 28 s on one H200.", "r²SCAN in our DFT code: both charges' relaxations, the points of both curves, and the searches for lower electronic states (216 atoms): 2,795 s on 32 vCPUs (AMD EPYC).", "r²SCAN relaxation of the perfect supercell, and band edges in the primitive cell, in our DFT code (216 atoms): 41 s on 32 vCPUs (AMD EPYC)."]}